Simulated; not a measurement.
{"formula": "GaSiP3", "space_group": "Pnma", "property": "relaxed structure and formation energy", "method": {"name": "r²SCAN", "program": "dft", "known_error": "On compounds other than oxides and halides in our tests, it missed measured formation enthalpies by 0.06 eV per atom and volumes by 1.6% on average. Its competing phases and elements may have used any of our builds. Put on one zero, their energies agreed within 0.13 meV per atom in nine of ten, but about one magnetic run in fifty ended in another state."}, "notes": ["A learned potential took the relaxation's first steps, and DFT finished it. No distortion of lower symmetry was looked for, except any that an order of spins or orbitals brings, so the crystal may be unstable against one.", "The hull is built from a list of measured and predicted phases of these elements, in the same method. Most of those were relaxed by a learned potential and then loosely by DFT, which in a few left the potential's cell as it was.", "A label such as P1 counts that element's sites, in the structure's order.", "Our list of phases has no other structure of this formula, so none was compared."], "caution": "Some of these results are doubtful; see the notes after them.", "structure": {"cell": {"a": 5.83, "b": 9.997, "c": 6.263}, "sites": [["Ga", "4a", 0, 0, 0], ["Si", "4c", 0.0047, 0.25, 0.4286], ["P", "4c", 0.1165, 0.25, 0.0873], ["P", "8d", 0.1089, 0.0608, 0.6013]], "relaxed_in": "r²SCAN", "before_relaxation": {"source": "a calculated one from the Alexandria database", "space_group": "Pnma", "cell": {"a": 5.856, "b": 10.032, "c": 6.318}, "sites": [["Ga", "4a", 0, 0, 0], ["Si", "4c", 0.0045, 0.25, 0.4267], ["P", "4c", 0.1158, 0.25, 0.0862], ["P", "8d", 0.1079, 0.061, 0.6016]]}}, "values": {"formation_energy_eV_per_atom": -0.202, "energy_above_hull_meV_per_atom": 103, "cohesive_energy_eV_per_atom": 3.73, "band_gap_eV": 0.0, "states_at_fermi_level_per_eV_per_atom": 0.03, "unenhanced_sommerfeld_coefficient_mJ_per_K2_per_mol_of_atoms": 0.06, "density_g_per_cm3": 3.47, "volume_Å3_per_atom": 18.25, "magnetic_order": "none", "dimensions_of_bonding": 3, "is_polar": false, "nearest_neighbours_Å": {"P–P": 2.17, "Si–P": 2.23, "Ga–P": 2.44}, "neighbours": {"Ga": "6 P (2 at 2.44 and 4 at 2.65 Å) [GaP₆ octahedron, angles 85 to 95°]", "Si": "4 P (1 at 2.23, 2 at 2.26 and 1 at 2.27 Å) [SiP₄ tetrahedron, angles 104 to 113°]", "P1": "2 Si at 2.23 and 2.27 Å (109° apart) and 2 Ga at 2.65 Å", "P2": "1 P at 2.17 Å, 1 Si at 2.26 Å and 2 Ga at 2.44 and 2.65 Å"}, "shortest_distances_of_other_pairs_Å": {"Ga–Si": 3.67, "Si–Si": 3.67}, "lowest_mixture_of_other_formulas": [{"formula": "SiP2", "space_group": "Pbam", "share_of_atoms": 0.6, "formation_energy_eV_per_atom": -0.158, "structure_is_from": "the Materials Project"}, {"formula": "GaP", "space_group": "F-43m", "share_of_atoms": 0.4, "formation_energy_eV_per_atom": -0.526, "structure_is_from": "the Materials Project"}], "energy_above_that_mixture_meV_per_atom": 103}, "notes_on_the_results": {"notes": ["The states at the Fermi level are averaged over about 0.1 eV. Its bands overlap so little that this average may be what gives it most of them, so they and the Sommerfeld coefficient are only rough.", "Through its 6 P, Ga shares corners with 6 Ga (Ga–P–Ga 114 to 142°) and 8 Si. Through its 4 P, Si shares corners with 8 Ga and 2 Si (Si–P–Si 109°).", "The formation energy is relative to α-Ga, diamond Si and black P (measured enthalpies usually start from red P or else from white P, which lies higher).", "The relaxed crystal is itself among the listed phases, one built by analogy.", "No moments survive from a start with parallel spins.", "Any gap is under 0.05 eV, as the valence and conduction bands touch or nearly do.", "Its bands, in r²SCAN, touch or overlap only slightly, and that functional can close a real gap."]}, "run_times": {"relaxation_and_ground_state": ["The learned potential PET-MAD, first guess at the structure, which DFT may not use (20 atoms): 15 s on 4 vCPUs (AMD EPYC).", "r²SCAN single point, 4 runs (20 atoms): from 10 s (36 k-points, light settings) to 20 s (96 k-points) on 4 vCPUs (AMD EPYC), summing to 63 s.", "r²SCAN relaxation (20 atoms, 96 k-points, 5 steps): 11 s on 16 vCPUs (AMD EPYC).", "r²SCAN single point with band energies, 3 runs (20 atoms, 72 k-points): from 8 s (bands at 24 k-points) to 24 s (bands at 382 k-points) on 16 vCPUs (AMD EPYC), summing to 45 s.", "r²SCAN single point with band energies (20 atoms, 72 k-points, bands at 8 k-points): 16 s on 4 vCPUs (AMD EPYC).", "Together these used 21 vCPU-minutes."]}}